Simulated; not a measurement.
{"series": "H that leaves one passivated site, to end in a back bond (at H108, a dangling bond on Si, backed by two Si and one O) in a stack of HfSiO₄ on Si(001), by the charge", "what_changes": "the charge", "about": "These values are gathered from the members' own records, and the series may have further members that aren't given here. A pair of members is compared in the methods that have both. The methods disagree on it if two put it in opposite orders, each by more than any stated margin, and it's otherwise too close to tell if one is within that margin. Signs are counted likewise. A percentage is null where the mean size is within the margin. Agreement between methods doesn't show that they're right.", "quantities": [{"quantity": "the barrier from the start, in eV", "methods_and_checks": [{"for": ["−1"], "about": "Plane-wave PAW DFT, with waves that fade out about a cutoff of 510 eV and end at 561, the one k-point (¼, ¼, ¼) and 0.01 eV of Gaussian smearing. A learned potential proposed each route, and r²SCAN and HSE06 each relaxed its ends and its elastic band, unless a member's note says otherwise. The other hybrids are single points on HSE06's path, and the other functionals on r²SCAN's. Each member has its own lowest route, so the partner atoms can differ, as well as what the series changes. A route has a start and an end. Each is this route's own local minimum, with the reactants or the products side by side, and their lowest form can lie well under it. Against 10 measured activation energies of H₂'s reaction with dangling bonds and of the H's loss, with zero-point terms, HSE06 was 0.35 eV off on average (16% of their size). That missed our marks, but beat predicting no change between like cases. The others' mean misses were: HISS 0.36 eV (17%), r²SCAN 0.39 eV (18%). At the Si and Ge of a channel, its barriers counted from H₂ in the gas were on average 0.33 eV too low (21%), and its energies to free an H atom 0.48 eV too high (18%). Some of the measured barriers count from H₂ dissolved in the oxide, which could move that first error by 0.1 eV (6%) either way. Those are all in Si, SiGe, SiC or SiO₂, and no other material's, passivant's or step's energy was checked. "}, {"for": ["no added charge"], "about": "Plane-wave PAW DFT, with waves that fade out about a cutoff of 510 eV and end at 561, the one k-point (¼, ¼, ¼) and 0.01 eV of Gaussian smearing. A learned potential proposed each route, and r²SCAN and HSE06 each relaxed its ends and its elastic band, unless a member's note says otherwise. The other hybrids are single points on HSE06's path, and the other functionals on r²SCAN's. Each member has its own lowest route, so the partner atoms can differ, as well as what the series changes. A route has a start and an end. Each is this route's own local minimum, with the reactants or the products side by side, and their lowest form can lie well under it. Against 10 measured activation energies of H₂'s reaction with dangling bonds and of the H's loss, with zero-point terms, HSE06 was 0.35 eV off on average (16% of their size). That missed our marks, but beat predicting no change between like cases. The others' mean misses were: HISS 0.36 eV (17%), r²SCAN 0.39 eV (18%). At the Si and Ge of a channel, its barriers counted from H₂ in the gas were on average 0.33 eV too low (21%), and its energies to free an H atom 0.48 eV too high (18%). Some of the measured barriers count from H₂ dissolved in the oxide, which could move that first error by 0.1 eV (6%) either way. Those are all in Si, SiGe, SiC or SiO₂, and no other material's, passivant's or step's energy was checked."}], "members": [{"member": "−1", "note": "It breaks Si94–Si97. It forms Si94–H235. In r²SCAN the end lies under 0.03 eV below the top, and so is hardly a minimum. The hybrids' values are single points on r²SCAN's path. In HSE06, HISS and r²SCAN throughout the step a carrier stays in the stack's own bands, or on atoms further from the site, so the reacting atoms have another charge than the cell's, and the energies have no correction.", "HSE06": 2.02, "HISS": 2.22, "r²SCAN": 1.93}, {"member": "no added charge", "note": "It breaks Si94–Si97. It forms Si94–H235. In HSE06 and r²SCAN the end lies under 0.03 eV below the top, and so is hardly a minimum.", "HSE06": 2.04, "HISS": 2.24, "r²SCAN": 1.95, "RPBE": 1.85}], "agreement": {"margin": 0.05, "all methods": {"on_each_member's_sign": {"agree": 2, "disagree": 0}, "on_each_pair's_order": {"agree": 0, "disagree": 0, "too_close_to_tell": 1}}, "HISS against HSE06": {"on_each_member's_sign": {"agree": 2, "disagree": 0}, "on_each_pair's_order": {"agree": 0, "disagree": 0, "too_close_to_tell": 1}, "mean_difference": 0.2, "mean_absolute_difference_as_percent_of_the_mean_size": 9.9, "mean_absolute_difference_in_changes_between_members_as_percent_of_their_mean_size": null}, "r²SCAN against HSE06": {"on_each_member's_sign": {"agree": 2, "disagree": 0}, "on_each_pair's_order": {"agree": 0, "disagree": 0, "too_close_to_tell": 1}, "mean_difference": -0.09, "mean_absolute_difference_as_percent_of_the_mean_size": 4.4, "mean_absolute_difference_in_changes_between_members_as_percent_of_their_mean_size": null}}}, {"quantity": "the reverse barrier, in eV", "methods_and_checks": [{"for": ["−1"], "about": "Plane-wave PAW DFT, with waves that fade out about a cutoff of 510 eV and end at 561, the one k-point (¼, ¼, ¼) and 0.01 eV of Gaussian smearing. A learned potential proposed each route, and r²SCAN and HSE06 each relaxed its ends and its elastic band, unless a member's note says otherwise. The other hybrids are single points on HSE06's path, and the other functionals on r²SCAN's. Each member has its own lowest route, so the partner atoms can differ, as well as what the series changes. A route has a start and an end. Each is this route's own local minimum, with the reactants or the products side by side, and their lowest form can lie well under it. Against 10 measured activation energies of H₂'s reaction with dangling bonds and of the H's loss, with zero-point terms, HSE06 was 0.35 eV off on average (16% of their size). That missed our marks, but beat predicting no change between like cases. The others' mean misses were: HISS 0.36 eV (17%), r²SCAN 0.39 eV (18%). At the Si and Ge of a channel, its barriers counted from H₂ in the gas were on average 0.33 eV too low (21%), and its energies to free an H atom 0.48 eV too high (18%). Some of the measured barriers count from H₂ dissolved in the oxide, which could move that first error by 0.1 eV (6%) either way. Those are all in Si, SiGe, SiC or SiO₂, and no other material's, passivant's or step's energy was checked. "}, {"for": ["no added charge"], "about": "Plane-wave PAW DFT, with waves that fade out about a cutoff of 510 eV and end at 561, the one k-point (¼, ¼, ¼) and 0.01 eV of Gaussian smearing. A learned potential proposed each route, and r²SCAN and HSE06 each relaxed its ends and its elastic band, unless a member's note says otherwise. The other hybrids are single points on HSE06's path, and the other functionals on r²SCAN's. Each member has its own lowest route, so the partner atoms can differ, as well as what the series changes. A route has a start and an end. Each is this route's own local minimum, with the reactants or the products side by side, and their lowest form can lie well under it. Against 10 measured activation energies of H₂'s reaction with dangling bonds and of the H's loss, with zero-point terms, HSE06 was 0.35 eV off on average (16% of their size). That missed our marks, but beat predicting no change between like cases. The others' mean misses were: HISS 0.36 eV (17%), r²SCAN 0.39 eV (18%). At the Si and Ge of a channel, its barriers counted from H₂ in the gas were on average 0.33 eV too low (21%), and its energies to free an H atom 0.48 eV too high (18%). Some of the measured barriers count from H₂ dissolved in the oxide, which could move that first error by 0.1 eV (6%) either way. Those are all in Si, SiGe, SiC or SiO₂, and no other material's, passivant's or step's energy was checked."}], "members": [{"member": "−1", "note": "It breaks Si94–Si97. It forms Si94–H235. In r²SCAN the end lies under 0.03 eV below the top, and so is hardly a minimum. The hybrids' values are single points on r²SCAN's path. In HSE06, HISS and r²SCAN throughout the step a carrier stays in the stack's own bands, or on atoms further from the site, so the reacting atoms have another charge than the cell's, and the energies have no correction.", "HSE06": 0.03, "HISS": 0.07, "r²SCAN": 0.02}, {"member": "no added charge", "note": "It breaks Si94–Si97. It forms Si94–H235. In HSE06 and r²SCAN the end lies under 0.03 eV below the top, and so is hardly a minimum.", "HSE06": 0.02, "HISS": 0.05, "r²SCAN": 0.0, "RPBE": 0.0}], "agreement": {"margin": 0.05, "all methods": {"on_each_member's_sign": {"agree": 0, "disagree": 0, "too_close_to_tell": 2}, "on_each_pair's_order": {"agree": 0, "disagree": 0, "too_close_to_tell": 1}}, "HISS against HSE06": {"on_each_member's_sign": {"agree": 0, "disagree": 0, "too_close_to_tell": 2}, "on_each_pair's_order": {"agree": 0, "disagree": 0, "too_close_to_tell": 1}, "mean_difference": 0.035, "mean_absolute_difference_as_percent_of_the_mean_size": null, "mean_absolute_difference_in_changes_between_members_as_percent_of_their_mean_size": null}, "r²SCAN against HSE06": {"on_each_member's_sign": {"agree": 0, "disagree": 0, "too_close_to_tell": 2}, "on_each_pair's_order": {"agree": 0, "disagree": 0, "too_close_to_tell": 1}, "mean_difference": -0.015, "mean_absolute_difference_as_percent_of_the_mean_size": null, "mean_absolute_difference_in_changes_between_members_as_percent_of_their_mean_size": null}}}, {"quantity": "the reaction energy, in eV", "methods_and_checks": [{"for": ["−1"], "about": "Plane-wave PAW DFT, with waves that fade out about a cutoff of 510 eV and end at 561, the one k-point (¼, ¼, ¼) and 0.01 eV of Gaussian smearing. A learned potential proposed each route, and r²SCAN and HSE06 each relaxed its ends and its elastic band, unless a member's note says otherwise. The other hybrids are single points on HSE06's path, and the other functionals on r²SCAN's. Each member has its own lowest route, so the partner atoms can differ, as well as what the series changes. A route has a start and an end. Each is this route's own local minimum, with the reactants or the products side by side, and their lowest form can lie well under it. Against 10 measured activation energies of H₂'s reaction with dangling bonds and of the H's loss, with zero-point terms, HSE06 was 0.35 eV off on average (16% of their size). That missed our marks, but beat predicting no change between like cases. The others' mean misses were: HISS 0.36 eV (17%), r²SCAN 0.39 eV (18%). At the Si and Ge of a channel, its barriers counted from H₂ in the gas were on average 0.33 eV too low (21%), and its energies to free an H atom 0.48 eV too high (18%). Some of the measured barriers count from H₂ dissolved in the oxide, which could move that first error by 0.1 eV (6%) either way. Those are all in Si, SiGe, SiC or SiO₂, and no other material's, passivant's or step's energy was checked. "}, {"for": ["no added charge"], "about": "Plane-wave PAW DFT, with waves that fade out about a cutoff of 510 eV and end at 561, the one k-point (¼, ¼, ¼) and 0.01 eV of Gaussian smearing. A learned potential proposed each route, and r²SCAN and HSE06 each relaxed its ends and its elastic band, unless a member's note says otherwise. The other hybrids are single points on HSE06's path, and the other functionals on r²SCAN's. Each member has its own lowest route, so the partner atoms can differ, as well as what the series changes. A route has a start and an end. Each is this route's own local minimum, with the reactants or the products side by side, and their lowest form can lie well under it. Against 10 measured activation energies of H₂'s reaction with dangling bonds and of the H's loss, with zero-point terms, HSE06 was 0.35 eV off on average (16% of their size). That missed our marks, but beat predicting no change between like cases. The others' mean misses were: HISS 0.36 eV (17%), r²SCAN 0.39 eV (18%). At the Si and Ge of a channel, its barriers counted from H₂ in the gas were on average 0.33 eV too low (21%), and its energies to free an H atom 0.48 eV too high (18%). Some of the measured barriers count from H₂ dissolved in the oxide, which could move that first error by 0.1 eV (6%) either way. Those are all in Si, SiGe, SiC or SiO₂, and no other material's, passivant's or step's energy was checked."}], "members": [{"member": "−1", "note": "It breaks Si94–Si97. It forms Si94–H235. In r²SCAN the end lies under 0.03 eV below the top, and so is hardly a minimum. The hybrids' values are single points on r²SCAN's path. In HSE06, HISS and r²SCAN throughout the step a carrier stays in the stack's own bands, or on atoms further from the site, so the reacting atoms have another charge than the cell's, and the energies have no correction.", "HSE06": 1.99, "HISS": 2.15, "r²SCAN": 1.91}, {"member": "no added charge", "note": "It breaks Si94–Si97. It forms Si94–H235. In HSE06 and r²SCAN the end lies under 0.03 eV below the top, and so is hardly a minimum.", "HSE06": 2.02, "HISS": 2.19, "r²SCAN": 1.94, "RPBE": 1.85}], "agreement": {"margin": 0.05, "all methods": {"on_each_member's_sign": {"agree": 2, "disagree": 0}, "on_each_pair's_order": {"agree": 0, "disagree": 0, "too_close_to_tell": 1}}, "HISS against HSE06": {"on_each_member's_sign": {"agree": 2, "disagree": 0}, "on_each_pair's_order": {"agree": 0, "disagree": 0, "too_close_to_tell": 1}, "mean_difference": 0.165, "mean_absolute_difference_as_percent_of_the_mean_size": 8.2, "mean_absolute_difference_in_changes_between_members_as_percent_of_their_mean_size": null}, "r²SCAN against HSE06": {"on_each_member's_sign": {"agree": 2, "disagree": 0}, "on_each_pair's_order": {"agree": 0, "disagree": 0, "too_close_to_tell": 1}, "mean_difference": -0.08, "mean_absolute_difference_as_percent_of_the_mean_size": 4.0, "mean_absolute_difference_in_changes_between_members_as_percent_of_their_mean_size": null}}}]}